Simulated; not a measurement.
{"formula": "La2Si3O9", "space_group": "C2/m", "property": "large polarons", "method": {"name": "r²SCAN, by Fröhlich's model and Feynman's solution of it, from the band masses, the Born charges and the vibrations at Γ", "program": "dft", "known_error": "In our tests on six simple semiconductors and halides, the electrons' coupling lay within 20% of the value that follows from measurements in five (listed by Devreese, arXiv:cond-mat/0004497) and was half of it in CuCl (whose measured phonon we took from memory), and holes, edges of d or f bands and compounds of Pb, Bi or Po weren't tested."}, "notes": ["Masses are in electron masses, at the polar phonons' energy from each band edge, and α is the Fröhlich coupling. The model leaves out short-range forces, which can trap a carrier whatever its α.", "Here k is in the reciprocal vectors of the cell that is given.", "The remaining notes are on the crystal's structure and ground state.", "The gap in r²SCAN is typically 20 to 30% too narrow, by our tests."], "caution": "The crystal's structure or ground state is in some doubt; see the notes after the results.", "values": {"electron_frohlich_coupling": 11.0, "electron_polaron_binding_meV": null, "electron_polaron_mass_m_e": null, "hole_frohlich_coupling": 10.5, "hole_polaron_binding_meV": null, "hole_polaron_mass_m_e": null, "mean_longitudinal_polar_phonon_meV": 51}, "structure": {"cell": {"a": 16.622, "b": 5.489, "c": 7.393, "beta": 111.34}, "sites": [["La", "4i", 0.1135, 0, 0.7141], ["La", "4i", 0.2102, 0, 0.3297], ["Si", "4g", 0, 0.2367, 0], ["Si", "4i", 0.3314, 0, 0.9566], ["Si", "4i", 0.4316, 0, 0.5732], ["O", "4h", 0, 0.2976, 0.5], ["O", "4i", 0.0222, 0, 0.1703], ["O", "4i", 0.2635, 0, 0.7374], ["O", "4i", 0.2877, 0, 0.1154], ["O", "4i", 0.4762, 0, 0.8238], ["O", "8j", 0.1083, 0.254, 0.0135], ["O", "8j", 0.1436, 0.2792, 0.4876]], "relaxed_in": "r²SCAN", "starting_structure": "a calculated one from the Alexandria database"}, "ground_state": {"method": "r²SCAN", "program": "dft", "energy_above_hull_meV_per_atom": 72, "magnetic_order": "none"}, "notes_on_the_results": {"notes": ["ε∞ is 3.68 and ε₀ is too large to be sure of, and 1/ε∞ − 1/ε₀, as a mean over directions, is 0.229. The longitudinal polar modes that screen most lie between 16 and 126 meV. One mean stands for them only roughly.", "Electrons, at the zone-boundary point k = (1, 0, 0): the conductivity mass is 8.0, and α uses ⟨√m⟩² = 7.2. Summed over the polar modes, α is 10.99, and with a mean phonon of 51 meV the length √(ħ/2mω) is 3.2 Å. The polaron is bound by 801 meV, and its mass is 2300. With the band's anisotropy, the coupling adds to the polaron's mass, to first order, as α = 14.37 would in a round band. By direction and band, the masses run from about 2.4 to 30 or more, so one mass stands for them only roughly. The polaron's binding and mass count as no value, since so strongly coupled a carrier may well trap itself and hop, which a large polaron's model doesn't describe. Many carriers would lie further from the edge than the band was followed, so the conductivity mass and the polaron's mass are rough.", "Holes, at the zone-boundary point k = (1, 0, 0): the conductivity mass is 4.5, and α uses ⟨√m⟩² = 5.9. Summed over the polar modes, α is 10.46, and with a mean phonon of 49 meV the length √(ħ/2mω) is 3.6 Å. The polaron is bound by 709 meV, and its mass is 1300. With the band's anisotropy, the coupling adds to the polaron's mass, to first order, as α = 14.24 would in a round band. By direction and band, the masses run from about 2.5 to 140 or more, so one mass stands for them only roughly. The polaron's binding and mass count as no value, since so strongly coupled a carrier may well trap itself and hop, which a large polaron's model doesn't describe. Many carriers would lie further from the edge than the band was followed, so the conductivity mass and the polaron's mass are rough.", "Each band within 0.12 eV of an edge is calculated out to 0.4 Å⁻¹ from it, and interpolated smoothly between the calculated directions. The conductivity mass is from the carriers' mean squared speed in those bands, by Boltzmann's weights. Their kT is set to two fifths of the phonons' energy, so that a parabolic band's current would be carried at that energy.", "For the coupling and the range of masses, a band is taken as a parabola in each direction, which understates α and the polaron's mass where it flattens further out. Where it doesn't reach the phonons' energy, the parabola is fitted where it comes nearest to that, and is rough. In the coupling, a split-off band counts by its Boltzmann factor at 300 K, or is left out if it's over 0.04 eV away and flat in some direction. A polaron's mass is the conductivity mass times the factor that Feynman's whole solution gives for the ellipsoid that best fits its band.", "The remaining notes are on the crystal's structure and ground state.", "Another structure of this formula, one from the Materials Project in space group P6_3/m, lies 29 meV per atom below the crystal."]}, "run_times": {"this_property": ["r²SCAN DFPT Γ-point phonons, permittivity and Born charges with their ground state (28 atoms, 36 k-points, further k-points of its own for the field's response): 58 s on 16 vCPUs (AMD EPYC).", "r²SCAN single point with band energies (28 atoms, 36 k-points, bands at 105 k-points): 21 s on 16 vCPUs (Intel Xeon).", "r²SCAN single point with band energies, 2 runs (28 atoms, 36 k-points, bands at 10 k-points): 15 s each on 4 vCPUs (AMD EPYC).", "Together these used 23 vCPU-minutes."]}}